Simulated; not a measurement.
{"material": "Zr on F-terminated diamond(001)", "family": "contacts to diamond", "design": {"semiconductor": "diamond", "face": "(001)", "contact": "Zr", "termination": "F"}, "name": "Zr on F-terminated diamond(001)", "semiconductor": "diamond", "semiconductor_face": "(001)", "contact": "Zr", "contact_structure": "hcp", "contact_space_group": "P6_3/mmc", "spin": "none, so any magnetic order is left out", "terminating_element": "F", "segregated_element": null, "method": "Periodic cells of alternating semiconductor and contact, each with two interfaces and its own orientation of the contact, which takes the strain. The learned potential PET-MAD chose each cell's endings and arrangement. Our DFT code then relaxed all but the semiconductor's middle in r²SCAN (PAW, 480 eV). A barrier joins r²SCAN's Fermi level to the bulk's HSE06 band edges through the electrostatic potential in that middle, with spin–orbit coupling in the valence edge. It and the interface energy are means of the cell's two interfaces. The interface energy is against the bulk semiconductor and the strained contact, whose strain energy is the learned potential's, at the chemical potentials given, which are in the middle of any range that is left free, and against the pure element for any added atoms. That with no reservoir has each cell at the potentials that favour it least, of those that the two crystals allow. A relaxation has settled once its forces are under 0.12 eV/Å and the next step promises under 0.03 eV, or once they are under 0.35 eV/Å and two steps have gained under 0.03 eV.", "check_against_measurements": {"summary": "This method failed its comparison with measurements on such contacts. Against published hole barriers of 38 contacts on bare or terminated diamond, it was 0.62 eV off (root mean square), and 0.31 eV too high on average. The difference between two contacts or terminations was 0.66 eV off, which ties with the 0.67 eV of predicting none. Compounds and interface energies are unchecked. That comparison came before terminated faces were made to keep their order, and a rerun of most of those cases was no better. The calculated gap is 5.30 eV, against a measured 5.47 (as quoted by Baumann and Nemanich, Journal of Applied Physics 83, 2072, 1998). So these values are this method's, and aren't known to be a real contact's.", "properties": {}}, "notes": ["with one cell, the barrier is that of the arrangement found, and another search could give a different one", "the interface energy includes the added atoms' binding, against their own gas or crystal, so it can be negative", "every interface is clean and at 0 K; the search lets the outer 3 to 4 Å of each crystal mix, which for a reactive metal can take up most or all of the contact, as that may be only 11 Å thick", "the search is short and can miss the lowest arrangement, and the barriers have no image lowering or band bending", "the k-mesh is shifted to leave out the zone's centre, so states at a band's very edge aren't sampled; a negative barrier means that the Fermi level lies in the band, and its size is rough", "VASP supplied the band edges' small steps from the k-mesh to the true extrema, and the spin–orbit shift", "each face has one terminating atom for each of its outer atoms, and the search favoured arrangements that keep that layer on it under the contact"], "electron_barrier_eV": 0.54, "hole_barrier_eV": 4.75, "hse06_band_gap_eV": 5.3, "interface_energy_J_per_m2": -2.48, "interface_energy_with_no_reservoir_J_per_m2": -2.48, "values_are": "means over the cells", "cells_without_a_result": 0, "barrier_standard_error_eV": 0.23, "barrier_standard_error_is": "from the 0.23 eV by which such a contact's cells usually scatter", "chemical_potentials_against_the_elements_eV": {"C": 0.0, "Zr": 0.0}, "cells": [{"contact_face": "(10-10)", "contact_strains_percent": [3.5, -2.3], "area_angstrom2": 50.7, "formula": "C144F16Zr30", "electron_barrier_eV": 0.54, "hole_barrier_eV": 4.75, "interface_energy_J_per_m2": -2.48, "k_mesh": [6, 4, 1], "largest_force_eV_per_angstrom": 0.169, "relaxation_settled": true, "thickest_mixed_layer_angstrom": 0.0, "contact_atoms": 30, "contact_atoms_over_3.6_angstrom_from_the_semiconductors": 30, "structure_from_the_learned_potential": {"lattice_angstrom": [[5.035, 0.0, 0.0], [0.0, 10.071, 0.0], [-1.88, -1.775, 34.194]], "species": ["Zr", "Zr", "Zr", "Zr", "Zr", "Zr", "Zr", "Zr", "Zr", "F", "F", "F", "F", "F", "F", "F", "F", "C", "C", "C", "C", "C", "C", "C", "C", "C", "C", "C", "C", "C", "C", "C", "C", "C", "C", "C", "C", "C", "C", "C", "C", "C", "C", "C", "C", "C", "C", "C", "C", "C", "C", "C", "C", "C", "C", "C", "C", "C", "C", "C", "C", "C", "C", "C", "C", "C", "C", "C", "C", "C", "C", "C", "C", "C", "C", "C", "C", "C", "C", "C", "C", "C", "C", "C", "C", "C", "C", "C", "C", "C", "C", "C", "C", "C", "C", "C", "C", "C", "C", "C", "C", "C", "C", "C", "C", "C", "C", "C", "C", "C", "C", "C", "C", "C", "C", "C", "C", "C", "C", "C", "C", "C", "C", "C", "C", "C", "C", "C", "C", "C", "C", "C", "C", "C", "C", "C", "C", "C", "C", "C", "C", "C", "C", "C", "C", "C", "C", "C", "C", "C", "C", "C", "C", "C", "C", "C", "C", "C", "C", "C", "C", "F", "F", "F", "F", "F", "F", "F", "F", "Zr", "Zr", "Zr", "Zr", "Zr", "Zr", "Zr", "Zr", "Zr", "Zr", "Zr", "Zr", "Zr", "Zr", "Zr", "Zr", "Zr", "Zr", "Zr", "Zr", "Zr"], "cartesian_positions_angstrom": [[4.73, 8.804, -13.483], [4.73, 5.447, -13.438], [4.728, 2.198, -13.39], [2.233, 8.691, -11.65], [2.23, 5.325, -11.667], [2.226, 2.097, -11.601], [4.764, 0.358, -10.83], [4.765, 7.08, -10.766], [4.755, 3.773, -10.596], [-0.003, 10.079, -8.351], [5.039, 7.548, -8.348], [5.028, 2.524, -8.344], [-0.014, 5.042, -8.352], [2.492, 5.037, -8.317], [2.496, 2.522, -8.326], [2.509, 7.549, -8.309], [2.503, 10.078, -8.317], [4.573, 0.001, -7.02], [2.958, 5.031, -7.024], [2.961, 2.519, -7.032], [2.967, 7.553, -7.018], [4.574, 7.551, -7.019], [4.57, 2.52, -7.017], [2.962, 0.004, -7.024], [4.568, 5.03, -7.019], [4.964, 8.812, -6.253], [4.964, 1.26, -6.252], [4.964, 6.292, -6.256], [2.592, 6.29, -6.242], [4.956, 3.774, -6.246], [2.589, 3.773, -6.238], [2.594, 1.266, -6.241], [2.597, 8.815, -6.24], [1.261, 1.259, -5.424], [1.26, 6.294, -5.429], [1.261, 8.808, -5.426], [1.256, 3.778, -5.423], [3.779, 8.812, -5.258], [3.776, 6.293, -5.264], [3.777, 1.26, -5.261], [3.772, 3.778, -5.256], [1.257, 10.069, -4.499], [1.256, 2.519, -4.497], [1.257, 5.04, -4.497], [1.256, 7.551, -4.498], [3.78, 7.55, -4.406], [3.778, 10.072, -4.406], [3.778, 2.518, -4.405], [3.778, 5.038, -4.405], [2.518, 7.553, -3.561], [2.518, 0.0, -3.561], [2.518, 2.518, -3.561], [2.518, 5.036, -3.561], [0.0, 7.553, -3.561], [0.0, 0.0, -3.561], [0.0, 2.518, -3.561], [5.036, 5.036, -3.561], [2.518, 8.812, -2.67], [2.518, 1.259, -2.67], [2.518, 3.777, -2.67], [2.518, 6.294, -2.67], [0.0, 8.812, -2.67], [0.0, 1.259, -2.67], [5.036, 3.777, -2.67], [5.036, 6.294, -2.67], [3.777, 6.294, -1.78], [3.777, 8.812, -1.78], [3.777, 1.259, -1.78], [3.777, 3.777, -1.78], [1.259, 6.294, -1.78], [1.259, 8.812, -1.78], [1.259, 1.259, -1.78], [1.259, 3.777, -1.78], [3.777, 7.553, -0.89], [3.777, 10.071, -0.89], [3.777, 2.518, -0.89], [3.777, 5.036, -0.89], [1.259, 7.553, -0.89], [1.259, 10.071, -0.89], [1.259, 2.518, -0.89], [1.259, 5.036, -0.89], [0.0, 5.036, 0.0], [0.0, 7.553, 0.0], [0.0, 0.0, 0.0], [0.0, 2.518, 0.0], [2.518, 5.036, 0.0], [2.518, 7.553, 0.0], [2.518, 0.0, 0.0], [2.518, 2.518, 0.0], [0.0, 6.294, 0.89], [0.0, 8.812, 0.89], [0.0, 1.259, 0.89], [5.036, 3.777, 0.89], [2.518, 6.294, 0.89], [2.518, 8.812, 0.89], [2.518, 1.259, 0.89], [2.518, 3.777, 0.89], [1.259, 3.777, 1.78], [1.259, 6.294, 1.78], [1.259, 8.812, 1.78], [1.259, 1.259, 1.78], [3.777, 3.777, 1.78], [3.777, 6.294, 1.78], [3.777, 8.812, 1.78], [3.777, 1.259, 1.78], [1.259, 5.036, 2.67], [1.259, 7.553, 2.67], [1.259, 0.0, 2.67], [1.259, 2.518, 2.67], [3.777, 5.036, 2.67], [3.777, 7.553, 2.67], [3.777, 0.0, 2.67], [3.777, 2.518, 2.67], [2.518, 2.518, 3.561], [2.518, 5.036, 3.561], [2.518, 7.553, 3.561], [2.518, 0.0, 3.561], [5.036, 2.518, 3.561], [5.036, 5.036, 3.561], [5.036, 7.553, 3.561], [0.0, 0.0, 3.561], [5.028, 1.26, 4.447], [2.528, 8.813, 4.446], [5.024, 8.812, 4.447], [5.025, 6.294, 4.446], [2.527, 3.777, 4.45], [5.025, 3.775, 4.448], [2.526, 1.259, 4.448], [2.525, 6.293, 4.447], [1.258, 8.812, 5.289], [1.256, 3.776, 5.291], [1.257, 1.261, 5.291], [1.255, 6.295, 5.291], [3.78, 1.258, 5.385], [3.776, 6.296, 5.384], [3.777, 8.812, 5.388], [3.778, 3.775, 5.389], [1.26, 10.073, 6.144], [1.262, 2.519, 6.149], [1.259, 7.555, 6.148], [1.256, 5.035, 6.146], [3.775, 7.552, 6.315], [3.776, 0.0, 6.315], [3.778, 2.517, 6.318], [3.773, 5.038, 6.315], [2.441, 10.073, 7.125], [2.437, 5.038, 7.126], [2.442, 7.551, 7.129], [2.443, 2.52, 7.13], [0.076, 2.517, 7.143], [0.071, 7.555, 7.137], [0.076, 10.068, 7.139], [0.07, 5.035, 7.141], [0.465, 3.776, 7.91], [2.075, 1.26, 7.911], [0.462, 6.298, 7.9], [2.069, 6.293, 7.913], [0.468, 1.255, 7.905], [0.47, 8.81, 7.91], [2.08, 8.813, 7.905], [2.072, 3.78, 7.911], [2.526, 6.299, 9.207], [2.539, 1.274, 9.203], [2.558, 8.81, 9.192], [2.54, 3.785, 9.2], [5.023, 6.3, 9.228], [0.015, 8.811, 9.239], [5.031, 1.26, 9.231], [0.004, 3.776, 9.244], [0.285, 0.242, 11.544], [0.287, 6.972, 11.578], [0.282, 3.63, 11.722], [2.822, 8.598, 12.526], [2.823, 5.305, 12.509], [2.824, 1.832, 12.503], [0.316, 8.742, 14.288], [0.318, 5.437, 14.336], [0.32, 1.979, 14.316], [2.84, 7.044, 15.218], [2.841, 0.292, 15.194], [2.843, 3.661, 15.097], [0.326, 7.1, 17.154], [0.327, 0.328, 17.108], [0.327, 3.719, 17.048], [2.847, 8.775, 18.026], [2.847, 2.038, 17.914], [2.847, 5.356, 17.935], [0.328, 8.738, 19.971], [0.331, 1.994, 19.822], [0.326, 5.332, 19.873]]}, "structure_relaxed_in_r2scan": {"lattice_angstrom": [[5.035, 0.0, 0.0], [0.0, 10.071, 0.0], [-1.939, -1.77, 35.808]], "species": ["Zr", "Zr", "Zr", "Zr", "Zr", "Zr", "Zr", "Zr", "Zr", "F", "F", "F", "F", "F", "F", "F", "F", "C", "C", "C", "C", "C", "C", "C", "C", "C", "C", "C", "C", "C", "C", "C", "C", "C", "C", "C", "C", "C", "C", "C", "C", "C", "C", "C", "C", "C", "C", "C", "C", "C", "C", "C", "C", "C", "C", "C", "C", "C", "C", "C", "C", "C", "C", "C", "C", "C", "C", "C", "C", "C", "C", "C", "C", "C", "C", "C", "C", "C", "C", "C", "C", "C", "C", "C", "C", "C", "C", "C", "C", "C", "C", "C", "C", "C", "C", "C", "C", "C", "C", "C", "C", "C", "C", "C", "C", "C", "C", "C", "C", "C", "C", "C", "C", "C", "C", "C", "C", "C", "C", "C", "C", "C", "C", "C", "C", "C", "C", "C", "C", "C", "C", "C", "C", "C", "C", "C", "C", "C", "C", "C", "C", "C", "C", "C", "C", "C", "C", "C", "C", "C", "C", "C", "C", "C", "C", "C", "C", "C", "C", "C", "C", "F", "F", "F", "F", "F", "F", "F", "F", "Zr", "Zr", "Zr", "Zr", "Zr", "Zr", "Zr", "Zr", "Zr", "Zr", "Zr", "Zr", "Zr", "Zr", "Zr", "Zr", "Zr", "Zr", "Zr", "Zr", "Zr"], "cartesian_positions_angstrom": [[4.731, 8.522, -14.445], [4.734, 5.442, -14.384], [4.73, 2.365, -14.455], [2.211, 8.525, -12.514], [2.212, 5.482, -12.555], [2.208, 2.405, -12.531], [4.731, 0.416, -12.377], [4.725, 6.97, -11.521], [4.724, 3.98, -11.531], [0.012, 10.074, -8.315], [5.038, 7.55, -8.323], [5.04, 2.519, -8.321], [0.005, 5.036, -8.321], [2.512, 5.035, -8.319], [2.512, 2.522, -8.319], [2.511, 7.548, -8.317], [2.516, 10.073, -8.315], [4.588, 0.002, -7.051], [2.962, 5.034, -7.048], [2.962, 2.517, -7.049], [2.962, 7.553, -7.046], [4.583, 7.554, -7.046], [4.585, 2.516, -7.048], [2.965, 0.0, -7.047], [4.584, 5.035, -7.044], [4.958, 8.814, -6.245], [4.958, 1.259, -6.243], [4.959, 6.295, -6.246], [2.594, 6.293, -6.242], [4.955, 3.775, -6.244], [2.594, 3.776, -6.242], [2.594, 1.26, -6.242], [2.593, 8.812, -6.242], [1.258, 1.261, -5.425], [1.258, 6.292, -5.425], [1.257, 8.811, -5.425], [1.256, 3.776, -5.427], [3.776, 8.812, -5.26], [3.777, 6.296, -5.26], [3.776, 1.258, -5.26], [3.775, 3.776, -5.257], [1.259, 10.072, -4.5], [1.259, 2.519, -4.498], [1.259, 5.034, -4.499], [1.259, 7.552, -4.499], [3.776, 7.554, -4.407], [3.777, 10.071, -4.407], [3.776, 2.516, -4.406], [3.776, 5.036, -4.407], [2.518, 7.553, -3.561], [2.518, 0.0, -3.561], [2.518, 2.518, -3.561], [2.518, 5.036, -3.561], [0.0, 7.553, -3.561], [0.0, 0.0, -3.561], [0.0, 2.518, -3.561], [5.036, 5.036, -3.561], [2.518, 8.812, -2.67], [2.518, 1.259, -2.67], [2.518, 3.777, -2.67], [2.518, 6.294, -2.67], [0.0, 8.812, -2.67], [0.0, 1.259, -2.67], [5.036, 3.777, -2.67], [5.036, 6.294, -2.67], [3.777, 6.294, -1.78], [3.777, 8.812, -1.78], [3.777, 1.259, -1.78], [3.777, 3.777, -1.78], [1.259, 6.294, -1.78], [1.259, 8.812, -1.78], [1.259, 1.259, -1.78], [1.259, 3.777, -1.78], [3.777, 7.553, -0.89], [3.777, 10.071, -0.89], [3.777, 2.518, -0.89], [3.777, 5.036, -0.89], [1.259, 7.553, -0.89], [1.259, 10.071, -0.89], [1.259, 2.518, -0.89], [1.259, 5.036, -0.89], [0.0, 5.036, 0.0], [0.0, 7.553, 0.0], [0.0, 0.0, 0.0], [0.0, 2.518, 0.0], [2.518, 5.036, 0.0], [2.518, 7.553, 0.0], [2.518, 0.0, 0.0], [2.518, 2.518, 0.0], [0.0, 6.294, 0.89], [0.0, 8.812, 0.89], [0.0, 1.259, 0.89], [5.036, 3.777, 0.89], [2.518, 6.294, 0.89], [2.518, 8.812, 0.89], [2.518, 1.259, 0.89], [2.518, 3.777, 0.89], [1.259, 3.777, 1.78], [1.259, 6.294, 1.78], [1.259, 8.812, 1.78], [1.259, 1.259, 1.78], [3.777, 3.777, 1.78], [3.777, 6.294, 1.78], [3.777, 8.812, 1.78], [3.777, 1.259, 1.78], [1.259, 5.036, 2.67], [1.259, 7.553, 2.67], [1.259, 0.0, 2.67], [1.259, 2.518, 2.67], [3.777, 5.036, 2.67], [3.777, 7.553, 2.67], [3.777, 0.0, 2.67], [3.777, 2.518, 2.67], [2.518, 2.518, 3.561], [2.518, 5.036, 3.561], [2.518, 7.553, 3.561], [2.518, 0.0, 3.561], [5.036, 2.518, 3.561], [5.036, 5.036, 3.561], [5.036, 7.553, 3.561], [0.0, 0.0, 3.561], [5.027, 1.259, 4.451], [2.527, 8.812, 4.45], [5.027, 8.812, 4.45], [5.026, 6.294, 4.45], [2.527, 3.777, 4.451], [5.026, 3.777, 4.451], [2.524, 1.259, 4.45], [2.527, 6.294, 4.45], [1.26, 8.812, 5.293], [1.258, 3.778, 5.294], [1.258, 1.258, 5.296], [1.258, 6.294, 5.291], [3.775, 1.259, 5.389], [3.777, 6.293, 5.391], [3.777, 8.813, 5.39], [3.777, 3.777, 5.391], [1.258, 10.07, 6.148], [1.258, 2.519, 6.146], [1.26, 7.552, 6.145], [1.26, 5.037, 6.147], [3.781, 7.554, 6.316], [3.779, 0.001, 6.317], [3.779, 2.517, 6.318], [3.779, 5.036, 6.32], [2.442, 10.072, 7.128], [2.44, 5.032, 7.131], [2.443, 7.556, 7.127], [2.44, 2.516, 7.128], [0.079, 2.517, 7.135], [0.081, 7.553, 7.135], [0.078, 10.074, 7.136], [0.08, 5.034, 7.137], [0.453, 3.774, 7.939], [2.072, 1.259, 7.934], [0.455, 6.295, 7.936], [2.074, 6.295, 7.929], [0.454, 1.259, 7.939], [0.456, 8.814, 7.926], [2.075, 8.813, 7.931], [2.074, 3.774, 7.939], [2.532, 6.302, 9.199], [2.529, 1.254, 9.205], [2.53, 8.813, 9.202], [2.529, 3.771, 9.207], [5.04, 6.302, 9.222], [-0.002, 8.815, 9.21], [5.035, 1.253, 9.221], [-0.002, 3.769, 9.208], [0.267, 0.15, 12.124], [0.265, 7.187, 12.12], [0.264, 3.686, 12.967], [2.784, 8.709, 13.168], [2.792, 5.653, 13.124], [2.796, 1.708, 13.134], [0.271, 8.715, 14.982], [0.281, 5.636, 15.046], [0.283, 1.723, 15.049], [2.794, 7.114, 16.015], [2.795, 0.244, 16.016], [2.801, 3.676, 15.419], [0.276, 7.119, 17.923], [0.277, 0.214, 17.925], [0.278, 3.671, 17.545], [2.792, 8.698, 18.858], [2.794, 2.089, 18.48], [2.794, 5.256, 18.476], [0.272, 8.712, 20.993], [0.277, 2.073, 20.393], [0.277, 5.276, 20.388]]}}], "run_times": ["structure search with the learned potential PET-MAD (190 atoms): 780 s on 16 vCPUs (Intel Xeon).", "r²SCAN relaxation in our DFT code (190 atoms): 877 s on 16 vCPUs (AMD EPYC).", "r²SCAN single point in our DFT code (190 atoms): 927 s on 16 vCPUs (AMD EPYC)."]}